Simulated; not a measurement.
{"formula": "BaBiAsO6", "space_group": "P312", "property": "elastic stiffness", "method": {"name": "r²SCAN, from the stresses under strains of about 1% with the atoms relaxed, at 0 K", "program": "dft", "known_error": "In our tests of r²SCAN on semiconductors and insulators without moments, the bulk modulus was typically 6% from the measured one (167 crystals), and the shear modulus 4%, mostly too high (57)."}, "notes": ["The constants are the independent ones, in Voigt's notation, with x along a and y in the plane of a and b.", "The first three moduli are a polycrystal's, as Hill's means of Reuss's and Voigt's bounds, and they give the sound speeds and the Debye temperature. The hydrostatic bulk modulus is a single crystal's, in the limit of zero pressure. The minimum conductivity is Cahill's estimate of what vibrations alone would carry in the same solid fully disordered, at high temperature, and isn't the crystal's.", "An elastically stable crystal can still have unstable vibrations.", "The values leave out spin–orbit coupling.", "The remaining notes are on the crystal's structure and ground state.", "The gap in r²SCAN is typically 20 to 30% too narrow, by our tests."], "values": {"bulk_modulus_GPa": 94.8, "shear_modulus_GPa": 40.1, "young_modulus_GPa": 106, "poisson_ratio": 0.31, "elastically_stable": true, "elastic_constants_GPa": {"C11": 199, "C12": 101, "C13": 50.0, "C33": 112, "C44": 34.5, "C15": -16.0}, "density_g_per_cm3": 6.15, "hydrostatic_bulk_modulus_GPa": 88.2, "bulk_modulus_bounds_GPa": [88.2, 101], "shear_modulus_bounds_GPa": [36.2, 44.1], "universal_anisotropy_index": 1.2, "bulk_over_shear_modulus": 2.36, "young_moduli_along_x_y_z_GPa": [125, 125, 95.2], "linear_compressibilities_along_x_y_z_per_TPa": [2.17, 2.17, 7.0], "longitudinal_sound_speed_km_per_s": 4.91, "transverse_sound_speed_km_per_s": 2.55, "mean_sound_speed_km_per_s": 2.86, "debye_temperature_K": 341, "minimum_lattice_thermal_conductivity_W_per_m_K": 0.9}, "structure": {"cell": {"a": 5.277, "c": 5.786}, "sites": [["Ba", "1a", 0, 0, 0], ["Bi", "1d", "1/3", "2/3", 0.5], ["As", "1f", "2/3", "1/3", 0.5], ["O", "6l", 0.4003, 0.0355, 0.6898]], "relaxed_in": "r²SCAN", "starting_structure": "a calculated one from the Alexandria database"}, "ground_state": {"method": "r²SCAN", "program": "dft", "energy_above_hull_meV_per_atom": 106, "magnetic_order": "none"}, "run_times": {"this_property": ["r²SCAN relaxation in a fixed cell for the elastic constants, 4 runs (9 atoms, 150 k-points): from 8 s (5 steps) to 26 s (6 steps) on 16 vCPUs, summing to 73 s.", "r²SCAN relaxation in a fixed cell for the elastic constants (9 atoms, 150 k-points, 1 step): 11 s on 4 vCPUs (Intel Xeon).", "Together these used 20 vCPU-minutes."]}}